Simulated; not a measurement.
{"formula": "HfZrRh2Bi2", "space_group": "Pm", "property": "elastic stiffness", "method": {"name": "r²SCAN, from the stresses under strains of about 1% with the atoms relaxed, at 0 K", "program": "dft", "known_error": "In our tests of r²SCAN on semiconductors and insulators without moments, the bulk modulus was typically 6% from the measured one (167 crystals), and the shear modulus 4%, mostly too high (57)."}, "notes": ["The constants are the independent ones, in Voigt's notation, with x along a and y in the plane of a and b.", "The first three moduli are a polycrystal's, as Hill's means of Reuss's and Voigt's bounds, and they give the sound speeds and the Debye temperature. The hydrostatic bulk modulus is a single crystal's, in the limit of zero pressure. The minimum conductivity is Cahill's estimate of what vibrations alone would carry in the same solid fully disordered, at high temperature, and isn't the crystal's.", "An elastically stable crystal can still have unstable vibrations.", "The values leave out spin–orbit coupling."], "caution": "The crystal's structure or ground state is in some doubt; see the notes after the results.", "structure": {"cell": {"a": 9.041, "b": 4.52, "c": 13.561, "beta": 109.47}, "sites": [["Hf", "1a", 0, 0, 0], ["Hf", "1a", 0.2497, 0, 0.5003], ["Hf", "1a", 0.4999, 0, 0.0002], ["Hf", "1b", 0.1252, 0.5, 0.7503], ["Zr", "1a", 0.7504, 0, 0.5007], ["Zr", "1b", 0.3748, 0.5, 0.2502], ["Zr", "1b", 0.6252, 0.5, 0.7507], ["Zr", "1b", 0.8751, 0.5, 0.25], ["Rh", "1a", 0.1877, 0, 0.8751], ["Rh", "1a", 0.4365, 0, 0.3759], ["Rh", "1a", 0.688, 0, 0.8765], ["Rh", "1a", 0.9391, 0, 0.3757], ["Rh", "1b", 0.062, 0.5, 0.1239], ["Rh", "1b", 0.311, 0.5, 0.625], ["Rh", "1b", 0.5617, 0.5, 0.1241], ["Rh", "1b", 0.8144, 0.5, 0.6263], ["Bi", "1a", 0.1248, 0, 0.2497], ["Bi", "1a", 0.3747, 0, 0.7503], ["Bi", "1a", 0.6249, 0, 0.2502], ["Bi", "1a", 0.8758, 0, 0.751], ["Bi", "1b", 0.0004, 0.5, 0.5004], ["Bi", "1b", 0.2498, 0.5, 0.9996], ["Bi", "1b", 0.4999, 0.5, 0.5009], ["Bi", "1b", 0.75, 0.5, 0.0003]], "relaxed_in": "r²SCAN", "starting_structure": "a calculated one from the Open Quantum Materials Database"}, "values": {"bulk_modulus_GPa": 136, "shear_modulus_GPa": 56.9, "young_modulus_GPa": 150, "poisson_ratio": 0.32, "elastically_stable": true, "elastic_constants_GPa": {"C11": 212, "C12": 99.7, "C13": 97.4, "C22": 212, "C23": 97.4, "C33": 214, "C44": 56.0, "C55": 56.0, "C66": 58.3, "C15": 0.0, "C25": 0.0, "C35": 0.0, "C46": 0.0}, "density_g_per_cm3": 11.4, "hydrostatic_bulk_modulus_GPa": 136, "bulk_modulus_bounds_GPa": [136, 136], "shear_modulus_bounds_GPa": [56.9, 56.9], "universal_anisotropy_index": 0.0, "bulk_over_shear_modulus": 2.39, "young_moduli_along_x_y_z_GPa": [149, 149, 153], "linear_compressibilities_along_x_y_z_per_TPa": [2.45, 2.45, 2.44], "longitudinal_sound_speed_km_per_s": 4.32, "transverse_sound_speed_km_per_s": 2.24, "mean_sound_speed_km_per_s": 2.51, "debye_temperature_K": 267, "minimum_lattice_thermal_conductivity_W_per_m_K": 0.63}, "ground_state": {"method": "r²SCAN", "program": "dft", "energy_above_hull_meV_per_atom": 0, "magnetic_order": "none"}, "notes_on_the_results": {"notes": ["The remaining notes are on the crystal's structure and ground state.", "Spin–orbit coupling narrows the gap in r²SCAN little, if at all. In our tests on such compounds of Pb, Bi or Po, that gap was typically 20 to 30% narrower than HSE06's, which may itself be too wide."]}, "run_times": {"this_property": ["r²SCAN relaxation in a fixed cell for the elastic constants, 8 runs (24 atoms, 120 k-points): from 1.9 min (3 steps) to 5.4 min (4 steps) on 16 vCPUs (Intel Xeon), summing to 29 min."]}}